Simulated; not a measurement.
{"material": "amorphous Si₅₂Ba₃₀B₁₈ oxide", "nominal_atomic_percent": {"B": 6.9, "Ba": 11.49, "O": 61.69, "Si": 19.92}, "how_its_cells_were_made": "The learned potential PET-MAD-S 1.6 cooled 6 melts of about 100 atoms (starting temperature 4000 to 4400 K) at 110 to 120 K/ps, with its pressure corrected to DFT's, to 45% of their starting temperature, and then to 300 K in a few ps. VASP, in r²SCAN+rVV10 without spin, then relaxed each glass's atoms and volume at 0 K. Springs kept the hot anions from pairing. So fast a quench leaves more disorder than a real glass has, and the composition may really crystallise or unmix.", "cell": "Number 5 of 6. One cell's values scatter about the glass's.", "atoms_in_the_cell": {"B": 6, "Ba": 12, "O": 61, "Si": 20}, "structure": {"method": "A learned potential's quench, last relaxed in r²SCAN+rVV10 by our DFT code.", "cubic_cell_side_angstrom": 11.504, "positions_angstrom": {"B": [[3.63, 10.98, 6.56], [3.16, 4.81, 9.38], [4.07, 11.05, 11.33], [7.93, 9.73, 1.29], [2.3, 6.59, 0.92], [1.23, 6.5, 5.92]], "Ba": [[5.14, 7.31, 11.21], [4.54, 6.34, 3.63], [7.98, 3.97, 5.77], [9.0, 8.43, 4.2], [6.11, 2.59, 1.9], [6.43, 10.28, 9.42], [1.06, 9.96, 4.95], [7.09, 0.21, 5.67], [1.49, 1.4, 1.12], [10.2, 0.13, 8.68], [4.81, 2.17, 8.96], [1.74, 9.69, 9.98]], "O": [[0.38, 0.81, 6.34], [2.57, 7.32, 11.35], [11.07, 11.45, 11.29], [6.65, 2.67, 10.86], [3.89, 10.87, 5.15], [4.1, 4.77, 10.35], [9.29, 1.58, 6.46], [1.55, 5.4, 6.65], [4.85, 8.47, 2.14], [1.21, 0.76, 8.86], [4.36, 1.82, 4.14], [10.04, 1.25, 1.8], [0.05, 5.73, 11.4], [1.98, 7.16, 2.16], [5.28, 10.45, 0.39], [7.6, 8.78, 0.33], [8.44, 0.71, 11.26], [2.22, 0.34, 3.36], [1.86, 6.78, 4.72], [5.67, 2.47, 6.39], [11.35, 9.35, 7.99], [10.73, 1.89, 4.23], [3.58, 4.59, 8.08], [8.96, 9.71, 9.75], [4.86, 11.22, 2.84], [9.6, 7.23, 7.81], [3.03, 0.72, 6.91], [4.86, 8.02, 6.45], [7.03, 6.69, 7.19], [2.91, 10.93, 0.47], [4.29, 8.58, 9.02], [1.74, 2.88, 7.3], [1.84, 4.83, 9.67], [4.25, 0.04, 10.09], [9.12, 2.74, 9.76], [7.32, 1.05, 8.87], [9.17, 10.27, 1.33], [10.04, 10.92, 5.08], [4.89, 10.62, 7.29], [9.67, 6.19, 1.87], [7.03, 10.03, 2.27], [3.68, 2.82, 0.63], [2.79, 9.72, 7.0], [9.89, 7.61, 11.2], [6.67, 7.28, 4.66], [0.23, 5.43, 3.21], [3.5, 3.92, 5.56], [8.1, 1.92, 3.61], [9.81, 3.7, 2.59], [7.71, 7.39, 9.68], [5.76, 4.02, 4.24], [0.28, 7.37, 6.38], [9.05, 5.07, 11.08], [9.35, 5.65, 4.44], [2.5, 5.2, 0.99], [8.33, 5.02, 8.56], [10.83, 4.62, 9.17], [5.09, 5.07, 1.25], [7.32, 9.21, 6.4], [0.45, 7.01, 9.04], [11.42, 8.12, 3.52]], "Si": [[9.32, 4.32, 9.66], [4.21, 9.08, 7.52], [3.72, 0.33, 3.86], [0.91, 6.9, 3.34], [3.83, 4.39, 0.51], [6.48, 7.88, 6.12], [7.8, 1.82, 10.2], [9.74, 0.15, 0.61], [4.85, 3.04, 5.13], [9.59, 2.15, 3.08], [2.57, 4.17, 6.84], [10.12, 5.2, 3.13], [8.18, 6.64, 8.3], [8.66, 8.43, 10.58], [1.57, 1.25, 7.41], [10.42, 0.92, 5.53], [0.46, 5.6, 9.82], [5.36, 9.95, 1.96], [11.14, 7.81, 7.84], [10.04, 6.13, 0.32]]}}, "density": {"method": "The volume that VASP's r²SCAN+rVV10 gave after the learned potential's quench.", "known_error": "It was 4% from the measured density (root mean square) in 45 oxide glasses and dense films.", "g_per_cm3": 3.55}, "thermal_conductivity": {"method": "Calculated by the harmonic theory of Allen and Feldman, in r²SCAN+rVV10 without spin, by our plane-wave PAW DFT code. That relaxed the cell's atoms again at its volume, to 0.003 eV/Å, and found its force constants by perturbation theory, at 500 eV and Γ. They were interpolated to 4×4×4 wavevectors, with the long-ranged forces of the Born charges. A mode's diffusivity sums its couplings to the others by the heat flux, and we gave that sum's delta function a Gaussian's standard deviation of 1.3 meV, which is four spacings of the lower half of the modes. The modes have Bose–Einstein statistics, and the structure is frozen at every temperature. Anharmonicity, the long free paths of sound waves, any electrons' heat and a film's interfaces are left out.", "known_error": "It usually reads low, and it failed its check on films. For about 55 bulk oxide glasses at room temperature, it gave a median 0.8 of the measured value, and 0.65 to 1.1 for eight in ten. About a quarter of those were measured as diffusivities, which we multiplied by our own heat capacities. For 19 oxide and nitride films the median was 0.8 too, but that range was 0.5 to 1.6, and it predicted the changes between one laboratory's films no better than assuming none. In–Zn and In–Ga–Zn oxides read 0.45 to 0.75, and no oxide of Hf or Zr could be checked. Other temperatures are nearly unchecked, and the cold values can be much lower still, as Si₃N₄'s was at 100 K.", "at_300_k_w_per_m_k": 0.489, "along_x_y_and_z_at_300_k_w_per_m_k": [0.443, 0.476, 0.55], "by_temperature_w_per_m_k": {"100 K": 0.291, "150 K": 0.369, "200 K": 0.422, "250 K": 0.461, "300 K": 0.489, "400 K": 0.53, "500 K": 0.556, "600 K": 0.573}}, "dielectric_response": {"method": "Perturbation theory in r²SCAN+rVV10 by our DFT code, on a shifted 2×2×2 mesh, with the ions' part from the harmonic modes at Γ. One soft mode can dominate that part in a cell.", "known_error": "These weren't themselves checked against measurements. In 356 oxide cells both constants were a median 2% above those of a method in VASP, whose static constant erred by about 25% against measured oxides. That one was 1.6 to 1.8 times too high for five of nine films with much La or Zr, and only 0.4 to 0.6 of the four highest measured constants, those of Nb₂O₅, SrTa₂O₆, LaLuO₃ and a bismuth borate.", "electronic_dielectric_constant": 2.58, "static_dielectric_constant": 8.3, "mean_born_charges_e": {"B": 2.18, "Ba": 2.6, "O": -1.75, "Si": 3.13}}, "run_times": ["r²SCAN+rVV10 relaxation, perturbation theory with a field and Allen–Feldman sums in our DFT code (99 atoms): 488 s on 16 vCPUs (AMD EPYC)."]}